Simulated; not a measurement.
{"material": "amorphous Sb₅Se₇₂Te₂₃", "family": "infrared chalcogenide glasses", "design": {"base": "Se", "second": "Te", "second_percent": 23, "third": "Sb", "third_percent": 5, "fourth": null, "fourth_percent": 0}, "nominal_atomic_percent": {"Sb": 5.0, "Se": 72.0, "Te": 23.0}, "method": "One cell of this glass. A learned potential (a NEP) made a melt of about 100 atoms at 1400 K. The DFT code then cooled it on r²SCAN+rVV10's own forces, from 1200 to 300 K at 14 K/ps under 0.3 GPa, at Γ, with large-core PAW datasets, a cutoff of 300 eV, a smearing of 0.15 eV, steps of 10 fs and a loose convergence of the electrons. It then relaxed the atoms and the volume at 0 K, with its usual datasets. One cell's values scatter about the glass's. The load was chosen to bring six trial glasses near their measured densities when a learned potential cooled them. So fast a quench leaves more disorder than a real glass has, and the composition may really crystallise or unmix. The DFT code calculated the cells in r²SCAN+rVV10 at Γ, without spin. A cell counts as relaxed if no force is over 0.15 eV/Å. A learned potential proposes how the ions follow a strain or a field, and directions in which it slides are pinned. That can leave one cell's modulus a fifth too high. The moduli are Voigt's averages, an upper bound. Neighbours are counted within 0.4 Å of the sum of their covalent radii but not across four-membered rings, and their means are over the atoms. The mean bond length averages each kind of bond's median. The formation energy is from the elements' crystals, in the same build and at the same cutoff but on their own k-meshes, with no correction. The electrons' responses are plain r²SCAN's. ε∞ and the Born charges are by perturbation theory, on a shifted 2×2×2 mesh. The spectrum is the DFT code's, of independent electrons on a 2×2×2 mesh, with the empty bands raised by HSE06's shift. Tauc's line is fitted where α is 100,000 to 400,000 per cm. The index is at 1550 nm, from that spectrum alone. The index leaves out the defects' absorption, below the Tauc gap or under 0.25 eV in r²SCAN. From that cut up to the foot of the range of Tauc's fit, or to 0.2 eV above the cut if that is higher, ε₂ is capped by a curve of Tauc's form, (1 − cut/E)², which is scaled to meet the spectrum there, so that ε₂ falls to zero with no step. That shape is a choice. The cut, and the share of ε₂ that the cap keeps, are the whole glass's. A nearly gapless cell's index can be a fifth from the others'. In plain r²SCAN this cell's gap is 1.04 eV at Γ, but 0.95 eV on the spectrum's mesh, so a gap at Γ overstates its band gap.", "check_against_measurements": "None of these values has been checked against measurements.", "atoms_in_the_cell": {"Sb": 6, "Se": 73, "Te": 23}, "density_g_per_cm3": 4.803, "youngs_modulus_gpa": null, "mean_coordination": 2.118, "mean_bond_length_angstrom": 2.504, "formation_energy_ev_per_atom": 0.048, "static_dielectric_constant": 13.104, "refractive_index": 3.089, "tauc_gap_ev": null, "bulk_modulus_gpa": null, "shear_modulus_gpa": null, "electronic_dielectric_constant": 9.577, "hse06_gap_between_levels_at_gamma_ev": 1.483, "failures": [], "structure_relaxed_by_dft": {"cubic_cell_side_angstrom": 14.828, "positions_angstrom": {"Sb": [[0.038, 4.696, 2.439], [1.702, 2.163, 4.609], [12.838, 6.789, 9.308], [13.88, 8.604, 1.634], [4.423, 3.805, 9.126], [2.415, 12.313, 3.682]], "Se": [[3.05, 7.529, 8.442], [5.285, 8.139, 9.08], [0.306, 6.734, 12.679], [3.987, 13.801, 8.143], [2.686, 11.55, 1.066], [3.545, 4.837, 11.312], [7.184, 5.593, 10.098], [12.092, 8.703, 4.748], [1.493, 8.959, 4.716], [9.2, 10.728, 10.707], [0.515, 13.831, 11.366], [3.454, 9.167, 11.935], [12.647, 10.534, 8.545], [8.169, 2.395, 4.705], [1.036, 2.346, 2.052], [7.363, 2.151, 8.156], [12.338, 4.532, 3.097], [7.425, 5.796, 6.437], [12.601, 8.509, 14.194], [9.128, 0.67, 7.602], [13.972, 0.513, 8.355], [13.39, 12.676, 12.188], [10.893, 11.784, 14.083], [12.525, 9.162, 10.424], [8.479, 10.191, 3.197], [4.603, 11.016, 4.181], [9.54, 5.282, 7.278], [1.502, 8.337, 0.897], [5.135, 11.743, 8.241], [13.299, 2.889, 10.881], [10.587, 5.347, 12.128], [3.509, 9.556, 5.737], [0.289, 6.113, 10.415], [5.209, 5.638, 3.579], [9.623, 13.046, 4.932], [6.197, 1.048, 0.692], [2.618, 0.208, 14.416], [13.881, 11.196, 2.057], [3.803, 6.592, 14.162], [8.214, 0.322, 12.327], [13.207, 6.765, 5.494], [0.68, 12.139, 7.793], [3.574, 1.866, 13.129], [14.433, 7.45, 7.389], [9.489, 6.855, 1.345], [12.54, 3.76, 7.135], [3.438, 14.613, 3.226], [7.137, 12.154, 7.061], [7.36, 11.824, 1.955], [4.012, 0.86, 11.009], [14.4, 14.546, 3.518], [2.154, 12.251, 11.516], [5.309, 12.582, 13.085], [12.504, 14.561, 6.72], [5.226, 4.242, 1.752], [3.359, 5.472, 7.367], [9.22, 3.962, 13.489], [10.782, 9.672, 0.353], [10.293, 8.679, 6.289], [1.994, 7.359, 3.063], [10.528, 10.671, 7.524], [14.636, 2.829, 12.842], [0.94, 4.655, 4.869], [2.293, 13.619, 6.586], [2.507, 2.003, 9.587], [13.06, 3.149, 14.51], [5.332, 5.804, 12.589], [4.097, 3.148, 5.365], [7.211, 7.275, 0.509], [8.999, 5.858, 3.337], [3.186, 4.681, 0.591], [13.63, 13.106, 5.204], [9.656, 7.46, 12.5]], "Te": [[12.049, 0.249, 2.514], [0.374, 12.346, 0.245], [12.292, 0.655, 14.679], [8.595, 11.717, 12.947], [8.422, 8.151, 10.322], [0.019, 2.789, 7.519], [10.709, 11.448, 3.248], [0.931, 9.21, 12.678], [8.563, 3.448, 2.436], [7.395, 2.749, 12.162], [12.127, 2.667, 4.805], [2.004, 10.757, 9.31], [5.881, 7.973, 2.483], [5.243, 10.086, 13.518], [8.458, 0.131, 0.108], [6.821, 8.229, 7.048], [5.797, 1.301, 4.734], [4.614, 13.699, 0.72], [11.751, 13.639, 10.509], [8.868, 3.863, 9.421], [7.97, 14.081, 3.291], [8.592, 13.321, 8.837], [11.309, 1.366, 11.478]]}}, "notes_on_the_results": {"why_null": "Values of tauc_gap_ev that aren't known to be sound are left out. Values of youngs_modulus_gpa, bulk_modulus_gpa and shear_modulus_gpa that aren't known to be sound are left out."}, "run_times": ["melt and quench on a learned NEP in LAMMPS, and an anneal on PET-MAD-S 1.6, of which only 4 hot melts are used here, 6 runs (98 to 102 atoms): 835 to 1,178 s each on 4 vCPUs (AMD EPYC).", "r²SCAN+rVV10 dynamics in the DFT code, for one of a quench's four stages, 16 runs (98 to 102 atoms): 206 to 347 s each on one H100.", "r²SCAN+rVV10 relaxation, 4 runs (98 to 102 atoms): 143 to 683 s each on 8 vCPUs (AMD EPYC, Intel Xeon).", "r²SCAN optical spectrum and HSE06 levels in the DFT code, 4 runs (98 to 102 atoms): 150 to 195 s each on 16 vCPUs (AMD EPYC).", "r²SCAN+rVV10 elastic constants in the DFT code, with the ions' moves proposed by the learned potential PET-MAD-S 1.6, 4 runs (98 to 102 atoms): 282 to 506 s each on 16 vCPUs (AMD EPYC).", "r²SCAN response to a field in the DFT code, 4 runs (98 to 102 atoms): 20 to 32 s each on one H100.", "r²SCAN+rVV10 force constants in the DFT code, along moves proposed by the learned potential PET-MAD-S 1.6, 4 runs (98 to 102 atoms): 149 to 344 s each on 16 vCPUs (AMD EPYC, Intel Xeon)."]}